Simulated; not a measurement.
{"property": "how strain changes a hop's barrier", "host": "zircon-type ZrSiO4", "formula": "ZrSiO4", "defect": "an interstitial Ni", "symbol": "Ni_i", "method": "Plane-wave PAW DFT, in a supercell of 180 sites with one k-point away from Γ, Gaussian smearing of 0.01 eV and no symmetry, at 0 K and without vibrations, dispersion or spin–orbit coupling. The starts are the lowest form and the highest saddle of the lowest path for long-range travel that a search with elastic bands had found in r²SCAN, without strain and with an older build. r²SCAN relaxed the atoms to 0.005 eV/Å without strain, and to 0.01 at each strain of the series. The saddle, to twice those forces, came from a minimum-mode search that tested its curvature and order once but not its ends, and was mostly followed by relaxations across that mode and our own Newton steps along it. HSE06 and PBEsol each moved the atoms again, without strain. Each method has its own lattice and elastic constants, and its cutoff's middle is 570 eV in r²SCAN, 510 eV in HSE06 and 510 eV in PBEsol. Each relaxed cell was searched for lower electronic states, with an open shell's net spin held. A strained one starts from the unstrained structure and magnetic order, so another form may come lower under strain. Dipoles come from the stress less the perfect supercell's, averaged over the defect's own symmetry. Charged formation energies have Kumagai and Oba's correction, with r²SCAN's static permittivity and its slope in the strain. Their dipoles take the band edge's own slope, in place of the program's estimated offset. A barrier is a plain difference of energies.", "known_error": "This kind missed its check against measurements. The main methods missed five measured migration volumes, all small, by 93% of their mean size on average. Only one was in a host with a gap, germanium, where r²SCAN has the right sign but over twice the size. No saddle's anisotropy was checked. A migration volume can depend on the supercell's size, mostly in oxides and Ge. In r²SCAN a larger supercell changed 13 of 77 migration volumes by over 10% and 0.5 Å³, with a median of 19% among those. Ten of them were among the 32 in oxides, and two among the five in Ge.", "definitions": "Strain and stress are positive in tension. The conventional cell's a lies along x and its b in the plane of x and y, and tensors are listed as xx, yy, zz, yz, xz and xy. The elastic dipole is minus the formation energy's slope in the strain, with the atoms' chemical potentials fixed. The relaxation volume is that energy's slope in the pressure, where 1 Å³ is 6.24 meV/GPa. It's the crystal's change of volume at a fixed number of sites. An atom's listed neighbours are only its nearest, and may leave out bonds that are over about a tenth longer. A charged defect's values depend on where its electrons go, and have the Fermi level tied to the valence band's top unless they name the conduction band. Where a strain splits either edge, dipoles and slopes take its mean. The barrier is the saddle's energy over the lowest form's, which needn't lie beside it, and leaves out the defect's formation. The migration dipole is the saddle's less the mean over the lowest form's orientations, and a positive migration volume means that pressure raises the barrier. Under biaxial strain the crystal is a film on the named plane with a free face, and under uniaxial stress a bar along the named direction with free sides, both by linear elasticity. Slopes are for the printed orientation under each equivalent plane or direction. The series takes at each sign the one that lowers the energy most, as if the defect could turn, and does so for the form and the saddle separately, so it gives the easiest copy of this hop, which needn't be enough for long-range travel. The barrier's slopes hold only while a strain splits the lowest form's orientations by less than kT.", "notes": ["This charge needn't be the stable one at a given Fermi level.", "Without strain, one such path runs only along one line, or any equivalent one, and the search found none as low that spreads further.", "All the methods share a supercell and k-point that needn't have the host's symmetry. Where an unpaired electron has nearly equal orbitals to choose from, that can pick one or turn the dipole.", "At some strains the program doubted the state or energy of the saddle (changed_orbitals)."], "host_crystal": {"space_group": "I4_1/amd", "a_b_c_Å": {"r²SCAN": [6.623, 6.623, 5.988], "HSE06": [6.616, 6.616, 5.966], "PBEsol": [6.616, 6.616, 5.976]}, "volume_per_atom_Å3": {"r²SCAN": 10.94, "HSE06": 10.88, "PBEsol": 10.9}, "bulk_modulus_GPa": {"r²SCAN": 223, "HSE06": 223, "PBEsol": 217}, "elastic_constants_in_r²SCAN_GPa": {"C11": 417, "C12": 66, "C13": 154, "C33": 480, "C44": 110, "C66": 49}, "band_gap_eV": {"r²SCAN": 5.24, "HSE06": 6.49, "PBEsol": 4.7}, "gap_under_pressure_meV_per_GPa": {"r²SCAN": 27.6, "HSE06": 27.5, "PBEsol": 25.8}}, "lowest_form": {"charge": 2, "net_spin_μB": 2, "structure_in_r²SCAN": {"point_group_within_0.04_Å": "2", "in_words": "One Ni lies between the sites, with 6 O at 1.93 to 2.13 Å, 2 Si at 2.52 Å and 2 Zr at 2.74 to 2.75 Å. The largest moments, in μB, are 1.58 on Ni.", "nearest_atoms_Å": ["Ni 0.00 0.00 0.00", "O 1.88 -0.31 0.31", "O -1.88 -0.31 -0.31", "O 0.42 1.65 -1.15", "O -0.41 1.65 1.15", "O 0.40 -1.39 -1.57", "O -0.39 -1.39 1.57", "Si -1.79 -1.60 0.74", "Si 1.79 -1.60 -0.74", "Zr -1.80 1.91 -0.80", "Zr 1.81 1.90 0.80"]}, "Bader_charges_and_volumes_in_r²SCAN": "Ni +1.21 e and 8.1 Å³; the perfect host's O -1.52 e and 13.3 Å³; the perfect host's Si +3.32 e and 2.8 Å³; the perfect host's Zr +2.77 e and 9.6 Å³", "elastic_dipole_eV": {"r²SCAN": [15.9, 7.7, 5.9, 0.0, -0.8, 0.0], "HSE06": [16.0, 7.5, 6.7, 0.0, -0.9, 0.0], "PBEsol": [13.7, 6.1, 6.6, 0.0, -1.1, 0.0]}, "relaxation_volume_Å3": {"r²SCAN": 7.6, "HSE06": 7.7, "PBEsol": 6.8}, "relaxation_volume_with_the_Fermi_level_at_the_conduction_band_Å3": {"r²SCAN": 16.4, "HSE06": 16.5, "PBEsol": 15.1}}, "saddle": {"charge": 2, "net_spin_μB": 2, "structure_in_r²SCAN": {"point_group_within_0.04_Å": "2", "in_words": "One Ni lies between the sites, with 4 O at 1.90 to 1.96 Å, 1 Si at 2.50 Å and 1 Zr at 2.63 Å. The largest moments, in μB, are 1.58 on Ni.", "nearest_atoms_Å": ["Ni 0.00 0.00 0.00", "O 1.78 -0.49 0.46", "O -0.49 1.78 -0.46", "O -1.64 -0.44 0.98", "O -0.43 -1.64 -0.99", "Si -1.76 -1.77 0.00", "Zr 1.86 1.86 0.00"]}, "Bader_charges_and_volumes_in_r²SCAN": "Ni +1.20 e and 8.6 Å³", "elastic_dipole_eV": {"r²SCAN": [16.3, 16.3, 5.8, -1.7, 1.7, -1.2], "HSE06": [16.3, 16.3, 6.6, -1.7, 1.7, -1.1], "PBEsol": [13.7, 13.7, 6.5, -1.6, 1.6, -1.1]}, "relaxation_volume_Å3": {"r²SCAN": 10.1, "HSE06": 10.3, "PBEsol": 9.0}, "relaxation_volume_with_the_Fermi_level_at_the_conduction_band_Å3": {"r²SCAN": 18.9, "HSE06": 19.1, "PBEsol": 17.3}}, "hop": {"largest_moves_between_its_ends": "Ni by (-0.1, 0.1, -1.5) Å", "barrier_eV": {"r²SCAN": 0.78, "HSE06": 0.74, "PBEsol": 0.68}, "migration_dipole_eV": {"r²SCAN": [4.5, 4.5, -0.1, -1.7, 1.7, -1.2], "HSE06": [4.5, 4.5, -0.1, -1.7, 1.7, -1.1], "PBEsol": [3.8, 3.8, 0.0, -1.6, 1.6, -1.1]}, "migration_volume_Å3": {"r²SCAN": 2.5, "HSE06": 2.6, "PBEsol": 2.2}, "slopes_of_the_barrier": {"meV_per_%_of_biaxial_strain": {"(0 0 1)": {"r²SCAN": -90, "HSE06": -92, "PBEsol": -77}}, "meV_per_%_of_strain_under_uniaxial_stress": {"[1 0 0], [0 1 0]": {"r²SCAN": -43, "HSE06": -44, "PBEsol": -36}}}, "classical_rates_with_an_assumed_prefactor_of_1e13_per_s": {"at_400_°C": {"log10_of_hops_per_s": {"r²SCAN": 7.2, "HSE06": 7.4, "PBEsol": 7.9}, "factor_at_1_GPa_of_pressure": {"r²SCAN": 0.76, "HSE06": 0.76, "PBEsol": 0.79}, "range_of_the_methods_in_decades": 0.7}}}, "agreement_of_the_methods": "Each of the defect's volumes and slopes has 3 methods. Of the 7 that aren't close to zero, they agree on every sign, and their range is a median 13% of the largest size.", "series_in_r²SCAN": {"hydrostatic_pressure": {"volume_change_%": [-1.5, 0.0, 1.5], "pressure_GPa": [3.48, 0.0, -3.21], "lowest_form": {"mean_distance_from_Ni_to_its_6_nearest_O_Å": [2.032, 2.039, 2.047]}, "saddle": {"mean_distance_from_Ni_to_its_4_nearest_O_Å": [1.928, 1.933, 1.938]}, "barrier_eV": [0.827, 0.775, 0.722]}, "biaxial_strain_on_(0 0 1)": {"strain_%": [-2.0, -1.0, 0.0, 1.0, 2.0], "stress_GPa": [-8.51, -4.05, 0.0, 3.64, 6.89], "volume_change_per_unit_strain": 1.36, "lowest_form": {"mean_distance_from_Ni_to_its_6_nearest_O_Å": [2.021, 2.03, 2.039, 2.049, 2.059]}, "saddle": {"mean_distance_from_Ni_to_its_4_nearest_O_Å": [1.917, 1.924, 1.933, 1.942, 1.953]}, "barrier_eV": [0.952, 0.864, 0.775, 0.683, 0.585]}, "uniaxial_stress_along_[1 0 0]_unless_another_is_named": {"strain_%": [-1.0, 0.0, 1.0], "stress_GPa": [-3.81, 0.0, 3.53], "volume_change_per_unit_strain": 0.65, "lowest_form": {"direction": ["[0 1 0]", null, "[1 0 0]"], "mean_distance_from_Ni_to_its_6_nearest_O_Å": [2.034, 2.039, 2.043]}, "saddle": {"mean_distance_from_Ni_to_its_4_nearest_O_Å": [1.929, 1.933, 1.937]}, "barrier_eV": [0.86, 0.775, 0.772]}}, "run_times": ["r²SCAN relaxation and search for lower states of the perfect supercell, in the DFT code (180 atoms): 416 s on 8 vCPUs (AMD EPYC).", "r²SCAN relaxation and search for lower states, in the DFT code (181 atoms): 371 s on 8 vCPUs (AMD EPYC 9755).", "r²SCAN relaxations and searches for lower states under strain of the perfect supercell, in the DFT code, 4 runs (180 atoms): 612 to 976 s each on 8 vCPUs (AMD EPYC).", "r²SCAN relaxations and searches for lower states under strain, in the DFT code (181 atoms): 3,010 s on 8 vCPUs (Intel Xeon 6975P-C).", "r²SCAN saddle search and search for lower states, in the DFT code (181 atoms): 4,130 s on 8 vCPUs (AMD EPYC 9755).", "r²SCAN saddle searches and searches for lower states under strain, in the DFT code (181 atoms): 13,924 s on 8 vCPUs (AMD EPYC 9755).", "HSE06 relaxation and search for lower states of the perfect supercell, in the DFT code (180 atoms): 40 s on one H100.", "HSE06 relaxation and search for lower states, in the DFT code (181 atoms): 35 s on one H100.", "HSE06 saddle search and search for lower states, in the DFT code (181 atoms): 55 s on one H100.", "PBEsol relaxation and search for lower states of the perfect supercell, in the DFT code (180 atoms): 130 s on 8 vCPUs (AMD EPYC).", "PBEsol relaxation and search for lower states, in the DFT code (181 atoms): 281 s on 8 vCPUs (AMD EPYC 9755).", "PBEsol saddle search and search for lower states, in the DFT code (181 atoms): 451 s on 8 vCPUs (AMD EPYC 9755)."]}